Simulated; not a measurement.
{"formula": "Dy3WO6(BO3)", "space_group": "P6_3", "property": "dielectric response", "method": {"name": "r²SCAN perturbation theory, at 0 K", "program": "our DFT code", "known_error": "In our tests against measurements, in r²SCAN, electronic permittivities under 5, in transition metals' compounds, were typically 10% off (4 crystals), and static ones under 20 were 4% off (85, mostly measured at room temperature); in oxides with 4f in the core, three electronic ones were within 7% and four static ones under 30 were 1 to 22% off."}, "notes": ["The indices and the reflectance, at normal incidence, hold well below the gap and above the vibrations, and the polarisability is by Clausius and Mossotti's relation. A single permittivity is a mean over directions, and the single index and the reflectance follow from the mean electronic permittivity. The principal indices are listed lowest first, and the birefringence is their spread.", "Tensors have x along a and y in the plane of a and b, and a Born tensor is that of the atom at its site's listed position, with a row for each direction of the field. An element's sites are numbered in the structure's order.", "The listed frequencies are harmonic, at Γ and transverse, with each degenerate set given once. Stability away from Γ wasn't calculated.", "The static permittivity is for a cell that keeps its shape, so it leaves out any part from a piezoelectric strain.", "The values leave out spin–orbit coupling.", "The remaining notes are on the crystal's structure and ground state.", "Dy is calculated as trivalent, with its 4f electrons held in the core, so their moment and levels are left out. Its PAW file is pslibrary's, regenerated with an added f projector that was set by agreement with VASP.", "The gap in r²SCAN is usually too narrow, but the 4f levels that are left out, above all Pr's and Tb's, can really lie inside a wide gap, and make the real one narrower still.", "The ground state's values with spin–orbit coupling are our DFT code's without it, plus the changes that VASP finds in r²SCAN, since our DFT code can't add it with our PAW files that hold 4f electrons in the core."], "structure": {"cell": {"a": 8.443, "c": 5.335}, "sites": [["Dy", "6c", 0.083, 0.358, 0], ["W", "2b", "1/3", "2/3", 0.458], ["B", "2a", 0, 0, 0.3348], ["O", "6c", 0.0543, 0.182, 0.3444], ["O", "6c", 0.1328, 0.6183, 0.2234], ["O", "6c", 0.1974, 0.7321, 0.6661]], "relaxed_in": "r²SCAN", "starting_structure": "a calculated one from the Materials Project"}, "values": {"static_permittivity": 14.9, "electronic_permittivity": 4.12, "ionic_permittivity": 10.7, "refractive_index": 2.03, "principal_refractive_indices": [2.02, 2.02, 2.049], "birefringence": 0.029, "reflectance_below_the_gap": 0.116, "electronic_polarisability_Å3_per_formula_unit": 20.0, "static_permittivity_tensor": [[14.4, 0, 0], [0, 14.4, 0], [0, 0, 15.8]], "electronic_permittivity_tensor": [[4.08, 0, 0], [0, 4.08, 0], [0, 0, 4.2]], "born_charges_e": [{"site": "Dy", "mean": 3.98, "tensor": [[3.88, 0.41, -0.02], [0.43, 4.05, -0.08], [-0.16, 0.38, 4.0]]}, {"site": "W", "mean": 6.25, "tensor": [[5.74, 0.11, 0], [-0.11, 5.74, 0], [0, 0, 7.28]]}, {"site": "B", "mean": 2.23, "tensor": [[2.85, -0.07, 0], [0.07, 2.85, 0], [0, 0, 0.97]]}, {"site": "O1", "mean": -2.09, "tensor": [[-2.04, 0.2, -0.21], [0.03, -2.64, 0.27], [-0.27, 0.23, -1.6]]}, {"site": "O2", "mean": -2.32, "tensor": [[-2.55, -0.22, -0.55], [-0.15, -1.9, -0.38], [-0.64, -0.38, -2.52]]}, {"site": "O3", "mean": -2.39, "tensor": [[-2.99, 0.29, 0.89], [0.39, -1.55, -0.96], [0.85, -0.74, -2.63]]}], "infrared_active_frequencies_cm-1": [92, 97, 121, 125, 154, 159, 188, 212, 232, 263, 272, 303, 313, 323, 396, 406, 500, 550, 571, 576, 618, 673, 712, 843, 965, 1346], "permittivity_that_each_adds": [0.08, 0.15, 0.44, 0.02, 1.36, 1.54, 0.13, 1.45, 0.24, 0.45, 0.62, 0.62, 0.04, 0.46, 1.03, 1.05, 0.19, 0.07, 0.0, 0.17, 0.07, 0.07, 0.32, 0.04, 0.0, 0.13], "other_optical_frequencies_cm-1": [92, 95, 104, 111, 128, 136, 179, 184, 215, 254, 256, 266, 301, 309, 380, 385, 399, 444, 506, 565, 583, 602, 607, 700, 791, 837, 954, 1292], "highest_polar_longitudinal_frequency_cm-1": 1384}, "ground_state": {"method": "r²SCAN", "program": "our DFT code", "energy_above_hull_meV_per_atom": 9, "magnetic_order_without_4f_moments": "none"}, "notes_on_the_results": {"notes": ["Of the 10.7 that the ions add to the mean permittivity, 1.54 comes from the vibration at 159 cm⁻¹ (kinetic energy 36% W, 34% Dy and 29% O), 1.45 from that at 212 cm⁻¹ (72% O and 16% Dy) and 1.36 from that at 154 cm⁻¹ (62% O, 23% Dy and 12% W). The lowest vibration that adds 0.1 or more is at 97 cm⁻¹ (80% Dy and 17% O), and adds 0.15. The polar vibrations' mean frequency, weighted by what each adds and taken over inverse squares, is 207 cm⁻¹.", "The lowest optical vibration's kinetic energy is 82% Dy and 17% O, and the highest one's 74% B and 26% O."]}, "run_times": {"this_property": ["Our DFT code, r²SCAN DFPT Γ-point phonons, permittivity and Born charges with their ground state (28 atoms, 45 k-points): 5.6 min on 16 vCPUs (AMD EPYC)."]}}